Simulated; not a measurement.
{"series": "Responses to fields and strains: Al0.67Sc0.33N with n Y on cation sites, in a cell of 48 formula units, as a film at -3% strain", "what_changes": "the number n", "about": "These values are gathered from the members' own records, and the series may have further members that aren't given here. A pair of members is compared in the methods that have both. The methods disagree on it if two put it in opposite orders, each by more than any stated margin, and it's otherwise too close to tell if one is within that margin. Signs are counted likewise. A percentage is null where the mean size is within the margin. Agreement between methods doesn't show that they're right.", "quantities": [{"quantity": "the wurtzite phase's static permittivity along c", "methods_and_checks": ["DFT, for one domain at 0 K, from structures that the learned potential PET-MAD proposed. Each functional has its own relaxations. Against measurements, the static permittivity of stress-free cells in r²SCAN+rVV10 had errors of −35 to +15% (9 values) in AlN and its alloys."], "members": [{"member": "n = 0 (Al32Sc16N48)", "r²SCAN+rVV10": 11.16, "r²SCAN": 11.19, "PBEsol": 11.88, "LDA": 11.69}, {"member": "n = 4 (Al28Sc16Y4N48)", "r²SCAN+rVV10": 12.37, "r²SCAN": 12.38, "PBEsol": 13.2, "LDA": 13.05}, {"member": "n = 8 (Al24Sc16Y8N48)", "r²SCAN+rVV10": 13.38, "r²SCAN": 13.35, "PBEsol": 14.29, "LDA": 14.18}], "agreement": {"margin": 0.05, "all methods": {"on_each_member's_sign": {"agree": 3, "disagree": 0}, "on_each_pair's_order": {"agree": 3, "disagree": 0}}, "r²SCAN against r²SCAN+rVV10": {"on_each_member's_sign": {"agree": 3, "disagree": 0}, "on_each_pair's_order": {"agree": 3, "disagree": 0}, "mean_difference": 0.00333, "mean_absolute_difference_as_percent_of_the_mean_size": 0.2, "mean_absolute_difference_in_changes_between_members_as_percent_of_their_mean_size": 2.7}, "PBEsol against r²SCAN+rVV10": {"on_each_member's_sign": {"agree": 3, "disagree": 0}, "on_each_pair's_order": {"agree": 3, "disagree": 0}, "mean_difference": 0.82, "mean_absolute_difference_as_percent_of_the_mean_size": 6.7, "mean_absolute_difference_in_changes_between_members_as_percent_of_their_mean_size": 8.6}, "LDA against r²SCAN+rVV10": {"on_each_member's_sign": {"agree": 3, "disagree": 0}, "on_each_pair's_order": {"agree": 3, "disagree": 0}, "mean_difference": 0.67, "mean_absolute_difference_as_percent_of_the_mean_size": 5.4, "mean_absolute_difference_in_changes_between_members_as_percent_of_their_mean_size": 12.2}}}, {"quantity": "the wurtzite phase's e33, in C/m²", "methods_and_checks": ["DFT, for one domain at 0 K, from structures that the learned potential PET-MAD proposed. Each functional has its own relaxations. Against measurements, the constants e of stress-free cells in r²SCAN+rVV10 had errors of −13 to +24% (14 values) in AlN and its alloys."], "members": [{"member": "n = 0 (Al32Sc16N48)", "r²SCAN+rVV10": 1.49, "r²SCAN": 1.41, "PBEsol": 1.56, "LDA": 1.68}, {"member": "n = 4 (Al28Sc16Y4N48)", "r²SCAN+rVV10": 1.75, "r²SCAN": 1.66, "PBEsol": 1.86, "LDA": 1.99}, {"member": "n = 8 (Al24Sc16Y8N48)", "r²SCAN+rVV10": 2.02, "r²SCAN": 1.9, "PBEsol": 2.16, "LDA": 2.33}], "agreement": {"margin": 0.015, "all methods": {"on_each_member's_sign": {"agree": 3, "disagree": 0}, "on_each_pair's_order": {"agree": 3, "disagree": 0}}, "r²SCAN against r²SCAN+rVV10": {"on_each_member's_sign": {"agree": 3, "disagree": 0}, "on_each_pair's_order": {"agree": 3, "disagree": 0}, "mean_difference": -0.0967, "mean_absolute_difference_as_percent_of_the_mean_size": 5.5, "mean_absolute_difference_in_changes_between_members_as_percent_of_their_mean_size": 7.5}, "PBEsol against r²SCAN+rVV10": {"on_each_member's_sign": {"agree": 3, "disagree": 0}, "on_each_pair's_order": {"agree": 3, "disagree": 0}, "mean_difference": 0.107, "mean_absolute_difference_as_percent_of_the_mean_size": 6.1, "mean_absolute_difference_in_changes_between_members_as_percent_of_their_mean_size": 13.2}, "LDA against r²SCAN+rVV10": {"on_each_member's_sign": {"agree": 3, "disagree": 0}, "on_each_pair's_order": {"agree": 3, "disagree": 0}, "mean_difference": 0.247, "mean_absolute_difference_as_percent_of_the_mean_size": 14.1, "mean_absolute_difference_in_changes_between_members_as_percent_of_their_mean_size": 22.6}}}, {"quantity": "the wurtzite phase's d33 with its plane clamped, in pm/V", "methods_and_checks": ["DFT, for one domain at 0 K, from structures that the learned potential PET-MAD proposed. Each functional has its own relaxations. Against measurements, the constants d of stress-free cells in r²SCAN+rVV10 had errors of −22 to +28% (9 values) in AlN and its alloys."], "members": [{"member": "n = 0 (Al32Sc16N48)", "r²SCAN+rVV10": 5.08, "r²SCAN": 4.77, "PBEsol": 5.77, "LDA": 6.07}, {"member": "n = 4 (Al28Sc16Y4N48)", "r²SCAN+rVV10": 6.77, "r²SCAN": 6.42, "PBEsol": 7.88, "LDA": 8.18}, {"member": "n = 8 (Al24Sc16Y8N48)", "r²SCAN+rVV10": 9.3, "r²SCAN": 8.67, "PBEsol": 11.01, "LDA": 11.65}], "agreement": {"margin": 0.05, "all methods": {"on_each_member's_sign": {"agree": 3, "disagree": 0}, "on_each_pair's_order": {"agree": 3, "disagree": 0}}, "r²SCAN against r²SCAN+rVV10": {"on_each_member's_sign": {"agree": 3, "disagree": 0}, "on_each_pair's_order": {"agree": 3, "disagree": 0}, "mean_difference": -0.43, "mean_absolute_difference_as_percent_of_the_mean_size": 6.1, "mean_absolute_difference_in_changes_between_members_as_percent_of_their_mean_size": 7.6}, "PBEsol against r²SCAN+rVV10": {"on_each_member's_sign": {"agree": 3, "disagree": 0}, "on_each_pair's_order": {"agree": 3, "disagree": 0}, "mean_difference": 1.17, "mean_absolute_difference_as_percent_of_the_mean_size": 16.6, "mean_absolute_difference_in_changes_between_members_as_percent_of_their_mean_size": 24.2}, "LDA against r²SCAN+rVV10": {"on_each_member's_sign": {"agree": 3, "disagree": 0}, "on_each_pair's_order": {"agree": 3, "disagree": 0}, "mean_difference": 1.58, "mean_absolute_difference_as_percent_of_the_mean_size": 22.5, "mean_absolute_difference_in_changes_between_members_as_percent_of_their_mean_size": 32.2}}}, {"quantity": "the wurtzite phase's thickness coupling kt², in %", "methods_and_checks": ["DFT, for one domain at 0 K, from structures that the learned potential PET-MAD proposed. Each functional has its own relaxations. Against measurements, the coupling of stress-free cells in r²SCAN+rVV10 had errors of −4 to +94% (7 values) in AlN and its alloys."], "members": [{"member": "n = 0 (Al32Sc16N48)", "r²SCAN+rVV10": 7.1, "r²SCAN": 6.4, "PBEsol": 7.9, "LDA": 9.0}, {"member": "n = 4 (Al28Sc16Y4N48)", "r²SCAN+rVV10": 9.7, "r²SCAN": 8.9, "PBEsol": 11.1, "LDA": 12.3}, {"member": "n = 8 (Al24Sc16Y8N48)", "r²SCAN+rVV10": 13.7, "r²SCAN": 12.2, "PBEsol": 15.8, "LDA": 17.8}], "agreement": {"margin": 0.15, "all methods": {"on_each_member's_sign": {"agree": 3, "disagree": 0}, "on_each_pair's_order": {"agree": 3, "disagree": 0}}, "r²SCAN against r²SCAN+rVV10": {"on_each_member's_sign": {"agree": 3, "disagree": 0}, "on_each_pair's_order": {"agree": 3, "disagree": 0}, "mean_difference": -1.0, "mean_absolute_difference_as_percent_of_the_mean_size": 9.8, "mean_absolute_difference_in_changes_between_members_as_percent_of_their_mean_size": 12.1}, "PBEsol against r²SCAN+rVV10": {"on_each_member's_sign": {"agree": 3, "disagree": 0}, "on_each_pair's_order": {"agree": 3, "disagree": 0}, "mean_difference": 1.43, "mean_absolute_difference_as_percent_of_the_mean_size": 14.1, "mean_absolute_difference_in_changes_between_members_as_percent_of_their_mean_size": 19.7}, "LDA against r²SCAN+rVV10": {"on_each_member's_sign": {"agree": 3, "disagree": 0}, "on_each_pair's_order": {"agree": 3, "disagree": 0}, "mean_difference": 2.87, "mean_absolute_difference_as_percent_of_the_mean_size": 28.2, "mean_absolute_difference_in_changes_between_members_as_percent_of_their_mean_size": 33.3}}}, {"quantity": "the wurtzite phase's C33, in GPa", "methods_and_checks": ["DFT, for one domain at 0 K, from structures that the learned potential PET-MAD proposed. Each functional has its own relaxations. Against measurements, the stiffness of stress-free cells in r²SCAN+rVV10 had errors of −16 to +14% (19 values) in AlN and its alloys."], "members": [{"member": "n = 0 (Al32Sc16N48)", "r²SCAN+rVV10": 294.0, "r²SCAN": 296.0, "PBEsol": 271.0, "LDA": 277.0}, {"member": "n = 4 (Al28Sc16Y4N48)", "r²SCAN+rVV10": 258.0, "r²SCAN": 259.0, "PBEsol": 236.0, "LDA": 243.0}, {"member": "n = 8 (Al24Sc16Y8N48)", "r²SCAN+rVV10": 217.0, "r²SCAN": 219.0, "PBEsol": 196.0, "LDA": 200.0}], "agreement": {"margin": 1.5, "all methods": {"on_each_member's_sign": {"agree": 3, "disagree": 0}, "on_each_pair's_order": {"agree": 3, "disagree": 0}}, "r²SCAN against r²SCAN+rVV10": {"on_each_member's_sign": {"agree": 3, "disagree": 0}, "on_each_pair's_order": {"agree": 3, "disagree": 0}, "mean_difference": 1.67, "mean_absolute_difference_as_percent_of_the_mean_size": 0.7, "mean_absolute_difference_in_changes_between_members_as_percent_of_their_mean_size": 1.3}, "PBEsol against r²SCAN+rVV10": {"on_each_member's_sign": {"agree": 3, "disagree": 0}, "on_each_pair's_order": {"agree": 3, "disagree": 0}, "mean_difference": -22.0, "mean_absolute_difference_as_percent_of_the_mean_size": 8.6, "mean_absolute_difference_in_changes_between_members_as_percent_of_their_mean_size": 2.6}, "LDA against r²SCAN+rVV10": {"on_each_member's_sign": {"agree": 3, "disagree": 0}, "on_each_pair's_order": {"agree": 3, "disagree": 0}, "mean_difference": -16.3, "mean_absolute_difference_as_percent_of_the_mean_size": 6.4, "mean_absolute_difference_in_changes_between_members_as_percent_of_their_mean_size": 2.6}}}]}